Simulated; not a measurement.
{"formula": "Li2TaNbO4", "space_group": "P-6m2", "property": "band gap", "method": {"name": "HSE06, without phonons or spin–orbit coupling, but for the values that name the coupling", "program": "dft", "known_error": "In our tests on 25 oxides of early transition metals to which it gave 2 to 4 eV, HSE06 missed the measured gap, mostly an edge of absorption, by 0.4 eV on average, and was usually too wide."}, "notes": ["The change that spin–orbit coupling makes to the gap is from HSE06 made self-consistent with it."], "structure": {"cell": {"a": 2.897, "c": 10.46}, "sites": [["Li", "2g", 0, 0, 0.2504], ["Ta", "1c", "1/3", "2/3", 0], ["Nb", "1f", "2/3", "1/3", 0.5], ["O", "2h", "1/3", "2/3", 0.3733], ["O", "2i", "2/3", "1/3", 0.1274]], "relaxed_in": "r²SCAN", "starting_structure": "a calculated one from the Open Quantum Materials Database"}, "values": {"band_gap_eV": 2.23, "gap_type": "direct", "valence_top_at": "Γ", "conduction_bottom_at": "Γ", "least_direct_gap_eV": 2.23, "band_gap_with_spin_orbit_eV": 2.17, "least_direct_gap_with_spin_orbit_eV": 2.17}, "ground_state": {"method": "r²SCAN", "program": "dft", "energy_above_hull_meV_per_atom": 0, "band_gap_eV": 1.69, "band_gap_with_spin_orbit_eV": 1.64, "magnetic_order": "none"}, "run_times": {"this_property": ["HSE06 single point with band energies (8 atoms, 192 k-points, bands at 3 k-points): 13 s on 16 vCPUs (AMD EPYC).", "HSE06 single point (8 atoms, 72 k-points): 6 s on 16 vCPUs (AMD EPYC).", "HSE06+SOC single point (8 atoms, 72 k-points): 17 s on 16 vCPUs (AMD EPYC).", "Together these used 9.6 vCPU-minutes."]}}